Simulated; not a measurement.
{"formula": "AgIn4Ga2", "space_group": "Cc", "property": "plasma frequency and Fermi velocity", "method": {"name": "r²SCAN", "program": "The DFT code and BoltzTraP2 26.3.1", "known_error": "In our tests on 28 metals, its plasma frequencies missed the measured ones by 13% in the median and were mostly too high, most of all in the magnets Fe and FeSn, at 1.7 and 2.6 times the measured."}, "notes": ["BoltzTraP2 interpolated the bands from 3949 irreducible k-points. The sums over the Fermi surface are at 300 K, without spin–orbit coupling. The plasma frequency is Drude's, unscreened. All electrons are taken to have one mean free path λ, which isn't calculated. Correlations that make electrons heavier are left out."], "caution": "The crystal's structure or ground state is in some doubt; see the notes after the results.", "values": {"plasma_frequency_eV": 4.87, "rms_fermi_velocity_1e5_m_per_s": 7.68, "resistivity_times_mean_free_path_1e-16_ohm_m2": 17.3, "lowest_plasma_frequency_eV": 4.67, "highest_plasma_frequency_eV": 5.1, "resistivity_times_mean_free_path_along_best_axis_1e-16_ohm_m2": 15.8, "resistivity_times_mean_free_path_along_worst_axis_1e-16_ohm_m2": 18.7}, "structure": {"cell": {"a": 8.815, "b": 15.285, "c": 6.562, "beta": 130.88}, "sites": [["Ag", "4a", 0, 0.1241, 0], ["In", "4a", 0.1025, 0.0444, 0.7238], ["In", "4a", 0.1195, 0.4431, 0.0982], ["In", "4a", 0.392, 0.2945, 0.779], ["In", "4a", 0.3489, 0.2221, 0.213], ["Ga", "4a", 0.2892, 0.123, 0.5452], ["Ga", "4a", 0.54, 0.1211, 0.0798]], "relaxed_in": "r²SCAN", "starting_structure": "a calculated one from the Alexandria database"}, "ground_state": {"method": "r²SCAN", "program": "dft", "energy_above_hull_meV_per_atom": 66, "magnetic_order": "none"}, "notes_on_the_results": {"notes": ["The plasma frequency is 5.10 eV at 4° from [10−1], 4.82 at 18° from [101] and 4.67 along b, with a root mean square of 4.87. On their own k-mesh, these sums have 0.37 states per eV and atom at the Fermi level.", "The resistivity times λ is 15.8 × 10⁻¹⁶ Ω m² at 3° from [10−1], 17.8 at 18° from [101] and 18.7 along b, with a harmonic mean of 17.3.", "The remaining notes are on the crystal's structure and ground state.", "The crystal's relaxation moved far from the starting structure."]}, "run_times": {"this_property": ["r²SCAN single point with band energies, 11 runs (14 atoms, 144 k-points): from 18 s (bands at 72 k-points) to 5.3 min (bands at 1,316 k-points) on 16 vCPUs, summing to 22 min.", "BoltzTraP2, band interpolation and Boltzmann transport, 4 runs (14 atoms): from 5 s (7 bands, 72 irreducible k-points) to 14 s (8 bands, 1,369 irreducible k-points) on 4 vCPUs (Intel Xeon), summing to 34 s.", "BoltzTraP2, band interpolation and Boltzmann transport (14 atoms, 8 bands, 3,949 irreducible k-points): 51 s on 32 vCPUs (AMD EPYC).", "Together these used 6.4 vCPU-hours."]}}